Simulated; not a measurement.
{"formula": "Ca3Mn3N5", "space_group": "P-1", "property": "effective masses", "method": {"name": "r²SCAN without spin–orbit coupling or phonons, as the bare bands' conductivity masses, averaged over each edge's carriers at 300 K", "program": "The DFT code and BoltzTraP2 26.3.1"}, "notes": ["A carrier's mass is the harmonic mean over directions.", "The distance to the next band is the least at one k-point, among the states within 0.1 eV of the edge.", "The moments are held in their order, which a real crystal may have lost at 300 K. Another order, even of nearly the same energy, can halve or double a heavy mass.", "The remaining notes are on the crystal's structure and ground state.", "r²SCAN can choose the wrong magnetic order, or give one to a crystal that really has none."], "caution": "Some of these results are doubtful; see the notes after them.", "values": {"electron_mass_mₑ": 3.5, "electron_masses_by_direction_mₑ": {"at 12° from a": 2.7, "at 12° from [1−11]": 3.2, "at 13° from [111]": 5.7}, "electron_density_of_states_mass_mₑ": 4.4, "effective_density_of_conduction_states_at_300_K_per_cm3": 2.3e+20, "distance_to_the_next_conduction_band_of_its_spin_eV": 0.06, "hole_mass_mₑ": 4.4, "hole_masses_by_direction_mₑ": {"at 16° from [011]": 3.3, "at 9° from [01−1]": 5.0, "at 5° from a": 5.4}, "hole_density_of_states_mass_mₑ": 4.5, "effective_density_of_valence_states_at_300_K_per_cm3": 2.4e+20, "distance_to_the_next_valence_band_of_its_spin_eV": 0.01}, "structure": {"cell": {"a": 5.728, "b": 6.801, "c": 8.321, "alpha": 106.86, "beta": 106.35, "gamma": 93.78}, "sites": [["Ca", "2i", 0.1458, 0.1792, 0.2001], ["Ca", "2i", 0.1652, 0.3735, 0.8798], ["Ca", "2i", 0.3046, 0.906, 0.5934], ["Mn", "2i", 0.2042, 0.452, 0.5691], ["Mn", "2i", 0.3839, 0.6374, 0.2782], ["Mn", "2i", 0.4021, 0.8206, 0.9699], ["N", "2i", 0.1085, 0.5529, 0.3729], ["N", "2i", 0.2789, 0.0279, 0.8917], ["N", "2i", 0.2084, 0.7251, 0.0734], ["N", "2i", 0.337, 0.2018, 0.5029], ["N", "2i", 0.4489, 0.6075, 0.7991]], "relaxed_in": "r²SCAN", "starting_structure": "a calculated one from the Alexandria database"}, "ground_state": {"method": "r²SCAN", "program": "dft", "energy_above_hull_meV_per_atom": 47, "magnetic_order": "antiferromagnetic"}, "notes_on_the_results": {"notes": ["The gap of these bands, 0.25 eV, is well under HSE06's, 1.29, but HSE06 can overstate the gaps of such compounds, so either may be the nearer.", "The real crystal may be a metal, without these band edges.", "The magnetic cell is twice as large as the crystal's primitive cell. That folds the bands, so the next band can be the same one, brought from another wavevector.", "The remaining notes are on the crystal's structure and ground state.", "The crystal's relaxation moved far from the starting structure.", "Calculated moments can open a gap as narrow as this crystal's in one that is really a metal, as r²SCAN's do in TaSe₂, though a real gap may also be wider."], "on_the_method": {"known_error": "We have no test on magnets or on bands as narrow as its electrons' and holes', whose masses depend strongly on the functional, and whose real carriers often hop as small polarons."}}, "run_times": {"this_property": ["r²SCAN single point with band energies, 6 runs (44 atoms, 96 k-points, spin-polarised): from 36 s (bands at 1 k-point) to 5.8 min (bands at 320 k-points) on 16 vCPUs (AMD EPYC), summing to 19 min.", "BoltzTraP2, band interpolation and Boltzmann transport (44 atoms, 20 bands, 402 irreducible k-points): 12 s on 4 vCPUs (AMD EPYC).", "Together these used 5.0 vCPU-hours."]}}